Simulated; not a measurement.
{"formula": "K3Dy3PaS8", "space_group": "R-3m", "property": "relaxed structure and formation energy", "method": {"name": "r²SCAN+rVV10", "program": "our DFT code", "known_error": "On compounds of Pa to Cm in our tests, with or without rVV10, it missed over 50 measured formation enthalpies by 0.07 to 0.08 eV per atom and 147 volumes by 2.2% on average. Its competing phases and elements may have used any of our builds. Put on one zero, their energies agreed within 0.13 meV per atom in nine of ten, but about one magnetic run in fifty ended in another state."}, "notes": ["A learned potential took the relaxation's first steps, and DFT finished it. No distortion of lower symmetry was looked for, except any that an order of spins or orbitals brings, so the crystal may be unstable against one.", "The values with spin–orbit coupling rest on a further run, with no atom moved and the spins started along c. All the others leave it out. With Pa to Cm we haven't tested the coupling's effect on the formation energy against measurement, and it can differ much between functionals and between programs.", "The hull is built from a list of measured and predicted phases of these elements, in the same method. Most of those were relaxed by a learned potential and then loosely by DFT, which in a few left the potential's cell as it was.", "A label such as S1 counts that element's sites, in the structure's order.", "Our list of phases has no other structure of this formula, so none was compared.", "Few compounds of Pa have been made, so a missing competing phase is likelier than usual.", "Dy is calculated as trivalent, with its 4f electrons held in the core, so their moment and levels are left out. Its PAW file is pslibrary's, regenerated with an added f projector that was set by agreement with VASP.", "Holding 4f in the core leaves false steps in formation energy from one lanthanide to the next. The energy above the hull mostly cancels these steps. A frozen 4f shell overstates the lanthanides' contraction. In our r²SCAN tests against measured cells, insulators' volumes were typically 2% too large with Pr or Nd and 1 to 2% too small with Dy to Tm, against 0.5% too large with Y, La or Lu.", "A partly filled 5f shell has several states in r²SCAN, and a calculation can end in one that is up to 0.1 eV per atom above the lowest, with another gap and another ranking of the magnetic orders.", "The moments on protactinium are the spins alone, without the orbital moment, which opposes the spin and is usually as large or larger. The real moments on protactinium, and their order, may be quite different, or they may vanish.", "Protactinium has no stable isotope, so this crystal is radioactive.", "Its gap is called direct or indirect in the zone of the magnetic cell, which is twice as large as the crystal's primitive cell and folds its bands. r²SCAN puts the filled 5f levels of protactinium too high and the empty ones too low, so the real gap may be much wider than r²SCAN's.", "In our tests on compounds of Th, Pa and U, spin–orbit coupling's change in the formation energy was up to 0.08 eV per atom more positive in VASP than in our DFT code.", "Its values with spin–orbit coupling are our DFT code's without it, plus the changes that VASP finds in r²SCAN, since our DFT code can't add it with our PAW files that hold 4f electrons in the core.", "r²SCAN+rVV10 can choose the wrong magnetic order, or give one to a crystal that really has none."], "caution": "Some of these results are doubtful; see the notes after them.", "structure": {"cell": {"a": 8.027, "c": 22.032}, "sites": [["K", "9d", 0.5, 0, 0.5], ["Dy", "9e", 0.5, 0, 0], ["Pa", "3a", 0, 0, 0], ["S", "6c", 0, 0, 0.266], ["S", "18h", 0.1662, 0.8338, 0.0668]], "relaxed_in": "r²SCAN+rVV10", "before_relaxation": {"source": "a calculated one from the Alexandria database", "space_group": "R-3m", "cell": {"a": 8.082, "c": 22.432}, "sites": [["K", "9d", 0.5, 0, 0.5], ["Dy", "9e", 0.5, 0, 0], ["Pa", "3a", 0, 0, 0], ["S", "6c", 0, 0, 0.2668], ["S", "18h", 0.1651, 0.8349, 0.0654]]}}, "values": {"formation_energy_eV_per_atom": -2.131, "energy_above_hull_meV_per_atom": 21, "band_gap_eV": 0.56, "gap_is_direct": true, "least_direct_gap_eV": 0.56, "density_g_per_cm3": 4.43, "volume_Å3_per_atom": 27.32, "magnetic_order_without_4f_moments": "antiferromagnetic", "kind_of_order_is_decided_in_this_method": false, "net_moment_without_4f_moments_μB_per_formula_unit": 0.0, "formation_energy_with_spin_orbit_eV_per_atom": -2.119, "band_gap_with_spin_orbit_eV": 0.48, "dimensions_of_bonding": 3, "is_polar": false, "nearest_neighbours_Å": {"Pa–S": 2.74, "Dy–S": 2.75, "K–S": 3.19}, "neighbours": {"K": "6 S at 3.19 Å [KS₆ octahedron, angles 78 to 102°]", "Dy": "6 S at 2.75 Å [DyS₆ octahedron, angles 86 to 94°]", "Pa": "6 S at 2.74 Å [PaS₆ octahedron, angles 86 to 94°]", "S1": "3 Dy at 2.75 Å and 3 K at 3.19 Å", "S2": "1 Pa at 2.74 Å, 2 Dy at 2.75 Å and 2 K at 3.19 Å"}, "lowest_mixture_of_other_formulas": [{"formula": "KDyS2", "space_group": "R-3m", "share_of_atoms": 0.8, "formation_energy_eV_per_atom": -2.206, "structure_is_from": "the Materials Project"}, {"formula": "PaS2", "space_group": "P-62m", "share_of_atoms": 0.2, "formation_energy_eV_per_atom": -1.935, "structure_is_by_analogy": true}], "energy_above_that_mixture_meV_per_atom": 21}, "notes_on_the_results": {"notes": ["Through its 6 S, Dy shares edges with 4 Dy and 2 Pa. Through its 6 S, Pa shares edges with 6 Dy. That count leaves out K.", "The formation energy is relative to bcc K, hcp Dy (taken without spin, though weak 5d moments would lower that metal by about 20 meV per atom in r²SCAN with 4f frozen), tetragonal Pa and orthorhombic S₈.", "The magnetic order is undecided, since the lowest states are too close to rank with confidence. The spins lie 8.0 Å or more apart and hardly couple, so they would be paramagnetic at all but the lowest temperatures.", "The gap depends on the order: in r²SCAN+rVV10 and on the same k-points, another state, with a net moment of 1.0 μB per formula unit, has a gap that is 0.06 eV narrower.", "In VASP's r²SCAN, the gap with spin–orbit coupling is 0.57 eV, against 0.65 eV without it. Spin–orbit coupling changes the gap by at most a third, and on average narrows the direct gaps by under a third of the least one, so the bands are taken not to be inverted by it. Its band edges weren't searched for again with spin–orbit coupling, so its gap with that may be too wide."]}, "run_times": {"relaxation_and_ground_state": ["The learned potential PET-OMat, first guess at the structure, which DFT may not use (15 atoms): 10 s on 4 vCPUs (AMD EPYC).", "Our DFT code, r²SCAN+rVV10 single point, 4 runs (15 atoms): from 9 s (3×3×3 k-mesh, light settings) to 38 s (25 k-points, spin-polarised) on 4 vCPUs (Intel Xeon), summing to 82 s.", "Our DFT code, r²SCAN+rVV10 single point, 7 runs (spin-polarised): from 7 s (15 atoms, 4×4×4 k-mesh, light settings) to 49 s (30 atoms, 64 k-points) on 16 vCPUs (Intel Xeon), summing to 3.2 min.", "Our DFT code, r²SCAN+rVV10 relaxation (15 atoms, 4×4×4 k-mesh, spin-polarised, 4 steps): 23 s on 16 vCPUs (Intel Xeon).", "Our DFT code, r²SCAN+rVV10 single point with band energies, 2 runs (30 atoms, 64 k-points, spin-polarised): 91 s (bands at 64 k-points) and 98 s (bands at 5 k-points) on 16 vCPUs (Intel Xeon)."]}}